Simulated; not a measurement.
{"formula": "La5Sn3Se", "space_group": "P6_3/mcm", "property": "Mössbauer parameters", "of": {"nucleus": "119Sn"}, "method": {"name": "r²SCAN", "program": "dft", "known_error": "In our tests its isomer shifts missed 27 measured ones by 0.12 mm/s on average, and its splittings were typically a quarter off, and too large for tin(II)."}, "notes": ["The parameters are for atoms at rest. Velocities are for the γ ray of 23.87 keV. The splitting has the sign of eQVzz, for the excited level's tabulated quadrupole moment Q of −132 mb (Stone, IAEA, INDC(NDS)-0833, 2021).", "The hyperfine field rests on the calculated magnetic order, leaves out its orbital and dipolar parts, and isn't given as a value. At Sb in Pd₂MnSb it was 15% too large (Phys. Rev. C 13, OSTI 7362589).", "The isomer shift is against CaSnO₃ or SnO₂, from the density at the nucleus by a straight line that is fitted to the measured shifts of 27 sites. How well it ranks similar crystals hasn't been tested.", "Spin–orbit coupling is left out, which can move the gradients at and beside Sn. In our tests it moved some heavy elements' by next to nothing, and Bi's in Bi₂Se₃ by over half.", "The gradients are those of the magnetic state, whose order, uneven filling of the orbitals or slight distortion can give a site a gradient or an asymmetry that the structure's symmetry forbids."], "caution": "The crystal's structure or ground state is in some doubt; see the notes after the results.", "values": {"sites": {"Sn": {"isomer_shift_mm_per_s": 1.9, "quadrupole_splitting_mm_per_s": -0.85, "Vzz_1e21_V_per_m2": 10.3, "asymmetry": 0.05, "Vzz_axis": "along c", "contact_hyperfine_field_T": null}}}, "structure": {"cell": {"a": 9.644, "c": 7.205}, "sites": [["La", "4d", "1/3", "2/3", 0], ["La", "6g", 0.252, 0, 0.25], ["Sn", "6g", 0.6055, 0, 0.25], ["Se", "2b", 0, 0, 0]], "relaxed_in": "r²SCAN", "starting_structure": "a guess, made by putting other elements into another crystal's structure, and relaxing or resizing it with learned potentials"}, "ground_state": {"method": "r²SCAN", "program": "dft", "energy_above_hull_meV_per_atom": 0, "magnetic_order": "ferromagnetic"}, "notes_on_the_results": {"notes": ["At Sn the calculation gives a contact hyperfine field of −5.0 T, counted as positive along the crystal's net spin moment.", "By Löwdin's projections, Sn's valence shell holds 1.42 s and 3.20 p electrons, of which the p orbital along the axis of Vzz holds 1.03 electrons, and the two across it 1.09 each on average. These counts move charge from anions to cations, so they compare only between sites with like neighbours, and to about 0.03 electron. In our tests an imbalance of under 0.2 electron followed the gradient poorly. In a few test crystals an s electron was worth about +3.6 mm/s of shift, and a p electron −0.4.", "The remaining notes are on the crystal's structure and ground state.", "DFT often gives a metal weak moments that the real one lacks, so this one's may not be real."]}, "run_times": {"this_property": ["r²SCAN single point with electric field gradients, 2 runs (18 atoms, spin-polarised): 75 s (175 k-points) and 1.9 min (441 k-points) on 16 vCPUs (AMD EPYC).", "r²SCAN single point (18 atoms, 175 k-points, spin-polarised): 69 s on 16 vCPUs (AMD EPYC).", "Together these used 68 vCPU-minutes."]}}